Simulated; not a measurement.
{"formula": "LaFe2Ga2C", "space_group": "P4/mmm", "property": "magnetocrystalline anisotropy and orbital moments", "method": {"name": "r²SCAN with spin–orbit coupling, in the projected form, by second variation, summed by tetrahedra, without the spins' canting", "program": "dft", "known_error": "On 20 ferromagnetic metals in our tests, given their measured structures and orders, it had the measured easy direction for 16 and the anisotropy constant within a factor of two for 10, but another order can reverse its sign. r²SCAN has no unique form for spins that can tilt. On 60 random magnets with small cells, in the DFT code but with smearing, older PAW data and coarser k-meshes, the spin–orbit part in its multicollinear form, which we trust less, differed from the projected form's by a median of 21%, and had the other sign for 6."}, "notes": ["The anisotropy is for 0 K, and includes the dipolar energy. We haven't tested the orbital moments against measurements.", "The remaining notes are on the crystal's structure and ground state.", "r²SCAN puts the magnetic metals Cr, Fe and Co too low in energy beside many of their compounds, so one that has been made can seem unstable, most of all where that element is among its competing phases.", "r²SCAN can give a metal moments that are too large, or that the real one lacks, and can choose the wrong order."], "structure": {"cell": {"a": 4.028, "c": 5.648}, "sites": [["La", "1a", 0, 0, 0], ["Fe", "2e", 0, 0.5, 0.5], ["Ga", "2h", 0.5, 0.5, 0.2384], ["C", "1b", 0, 0, 0.5]], "relaxed_in": "r²SCAN", "starting_structure": "a calculated one from the Alexandria database"}, "values": {"anisotropy_constant_MJ_per_m3": -0.21, "anisotropy_energy_meV_per_magnetic_atom": -0.059, "easy_plane_at_right_angles_to": "c", "direction_is_clear_of_the_k_point_error": true, "orbital_moments_μB": {"spins along c": {"Fe": 0.032, "Ga": -0.006, "C": -0.005}, "spins along a": {"Fe": 0.061, "Ga": -0.001, "C": 0.0}}}, "ground_state": {"method": "r²SCAN", "program": "dft", "energy_above_hull_meV_per_atom": 174, "magnetic_order": "antiferromagnetic"}, "notes_on_the_results": {"notes": ["In the calculated order, spins are parallel out to 4.03 Å, and opposed in all of the Fe–Fe pairs at 5.65 Å and in none at 5.70 Å. The real crystal's pattern can be another.", "Spin–orbit coupling is added to the collinear state by second variation. In r²SCAN the spin moments within atomic spheres are Fe ±2.10, Ga ±0.07, C ±0.12 μB.", "The spins lie in the plane at right angles to c. Along c they cost 0.059 meV per magnetic atom more, so K = −0.205 MJ/m³, to within about 0.012 from the k-points and how they are summed.", "In meV per magnetic atom, the energy along a less that along c is made of +0.012 from spin–orbit coupling in second variation with smearing, −0.007 from removing the smearing and −0.063 from the dipolar fields between the atoms (without a sample's shape). Half the change in each element's spin–orbit energy is La +0.011, Fe +0.011, Ga −0.008, C +0.000. That splits what two elements cause together equally between them, and would add up to the first part if second order were exact. The shares leave out what removing the smearing adds, so they are at best a rough guide to which element causes the anisotropy.", "Orbital moments are means over a site's atoms, projected on orthogonalised (Löwdin) atomic orbitals, in second variation, and positive where parallel to the atom's spin.", "The dipolar part is summed over the spin density of the run without spin–orbit coupling. It leaves out each atom's field on itself, taking an atom to be all the points that lie nearest to it. With touching spheres as the atoms, it would be −0.059 meV per magnetic atom, in place of −0.063.", "In its projected form, r²SCAN sees the spin density only along the direction that is being tested, so a tilt of the spins away from that direction has no exchange field. Symmetry lets the spins cant when they lie along some of these directions. The projected form leaves out the energy of that canting, which can exceed the whole anisotropy, and reverse its sign.", "The finest k-mesh has 1,600 points. The directions' energies are summed on it by tetrahedra, which have no smearing but converge more slowly with the k-mesh. The density, the spin and orbital moments and the elements' shares have a Gaussian smearing of 0.1 eV. The PAW data and the cutoff, of 561 eV, are the defaults of the DFT code."]}, "run_times": {"this_property": ["r²SCAN single point (12 atoms, 200 k-points, spin-polarised): 35 s on 4 vCPUs (Intel Xeon).", "NumPy and SciPy, dipolar sum over the spin density: 9 s on 4 vCPUs (Intel Xeon).", "r²SCAN single point with force-theorem magnetic anisotropy, continued from the converged state (12 atoms, 200 k-points, 1,600-point k-mesh for the non-self-consistent bands, spin-polarised): 8.6 min on 4 vCPUs (Intel Xeon).", "Together these used 37 vCPU-minutes."]}}